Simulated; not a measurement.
{"material": "amorphous Nb₀.₆Hf₀.₄O₁.₄N₀.₆ on 4H-SiC", "family": "amorphous insulators on GaN and silicon carbide", "design": {"channel": "4H-SiC", "host": "Nb", "guest": "Hf", "share": 0.4, "nitrogen": 0.3}, "what": "one periodic stack of amorphous Nb₀.₆Hf₀.₄O₁.₄N₀.₆ and 4H-SiC(0001), with two interfaces", "formula": "Hf13Nb19C120H24N23O51Si120", "method": "Quenched from the melt with the learned potential PET-MAD, and partly relaxed in r²SCAN with the channel's inner planes held. The barriers use this stack's line-up, HSE06 edges for the channel, and dielectric-dependent PBE0 edges for the vibrating glass. The channel is two mirrored halves, whose backs are capped with hydrogen and face each other across a gap.", "check_against_measurements": {"summary": "Barriers for holes were compared with 18 photoemission values from three groups, mostly of simple oxides on GaN. A change of insulator within one group's values was 0.63 eV off, against 1.03 eV for predicting no change, but among the metal oxides alone it was hardly better than predicting no change. Barriers for electrons failed the same check (1.6 eV off, no better than no change), and oxynitrides, the interface's own dipole and the other properties are unchecked.", "properties": {"barrier for holes": {"bar": "missed, with an error in a change of 0.63 eV, where 0.5 was allowed and predicting no change gives 1.03", "least_change_taken_as_resolved": "0.65 eV"}}, "failed": {"barrier for electrons": "an error in a change of 1.63 eV, against a bar of 0.50 and 1.60 for predicting no change"}}, "known_limit": "Against 12 measured cases on GaN and SiC, ten of this method's conduction edges were within about 0.8 eV, as often high as low. MgO's was about 3 eV too low, and that of an oxide of Al and Ti 1.5 eV too high. So a change in the barrier for electrons between insulators was no better than predicting none.", "caveats": ["By our own rule, a cell is partly crystallised if its cations' strongest Bragg peak is over half a perfect crystal's. Glassy ones have 0.15 to 0.4 of it, and some lie between.", "The hybrid's gaps of these glasses can miss those of real films by about 2 eV either way. Silica's is 9.9 eV against a measured 8.9 (Afanas'ev and Stesmans, 2000), and MgO's barriers on GaN are 2.3 eV for holes and 0.1 for electrons, against a measured 1.2 and 2.8 (Supardan and colleagues, 2019)."], "quench_ps": 13.8, "partly_crystallised": false, "strongest_bragg_peak_of_the_cations": 0.34, "barriers_ev": {"electrons": -0.65, "holes": 0.925}, "r2scan_gap_at_one_k_point_ev": 1.624, "largest_force_left_ev_angstrom": 0.096, "structure_from_learned_potential": {"lattice_angstrom": [[9.228, 5.328, 0.0], [-9.228, 5.328, 0.0], [0.0, 0.0, 43.581]], "sites_fractional": [["Si", 0.0022, 0.5028, 0.6293], ["Si", 0.1687, 0.837, 0.6297], ["Si", 0.0041, 0.0036, 0.6302], ["Si", 0.1696, 0.341, 0.6298], ["Si", 0.336, 0.6712, 0.6279], ["Si", 0.3339, 0.1697, 0.6297], ["Si", 0.5031, 0.507, 0.6291], ["Si", 0.6693, 0.8367, 0.6287], ["Si", 0.504, 0.0056, 0.6283], ["Si", 0.6707, 0.3373, 0.6298], ["Si", 0.836, 0.6706, 0.6291], ["Si", 0.8372, 0.1733, 0.6289], ["C", 0.1683, 0.6701, 0.6148], ["C", 0.3355, 0.004, 0.6145], ["C", 0.1685, 0.1717, 0.6153], ["C", 0.3359, 0.5038, 0.6142], ["C", 0.503, 0.8379, 0.6145], ["C", 0.5021, 0.3375, 0.616], ["C", 0.6691, 0.6703, 0.614], ["C", 0.837, 0.0048, 0.6157], ["C", 0.6704, 0.1711, 0.6139], ["C", 0.8359, 0.5035, 0.615], ["C", 0.0025, 0.8374, 0.6147], ["C", 0.0028, 0.3371, 0.6144], ["Si", 0.1666, 0.6672, 0.5714], ["Si", 0.3335, 0.0007, 0.5713], ["Si", 0.1668, 0.1674, 0.5716], ["Si", 0.3335, 0.5003, 0.5711], ["Si", 0.5004, 0.834, 0.5711], ["Si", 0.5003, 0.3339, 0.5718], ["Si", 0.6669, 0.667, 0.571], ["Si", 0.8342, 0.0009, 0.5716], ["Si", 0.6674, 0.1675, 0.571], ["Si", 0.8338, 0.5006, 0.5715], ["Si", 0.0004, 0.8341, 0.5714], ["Si", 0.0004, 0.3338, 0.5712], ["C", 0.1667, 0.5, 0.5567], ["C", 0.3333, 0.8333, 0.5567], ["C", 0.1667, 1.0, 0.5567], ["C", 0.3333, 0.3333, 0.5567], ["C", 0.5, 0.6667, 0.5567], ["C", 0.5, 0.1667, 0.5567], ["C", 0.6667, 0.5, 0.5567], ["C", 0.8333, 0.8333, 0.5567], ["C", 0.6667, 1.0, 0.5567], ["C", 0.8333, 0.3333, 0.5567], ["C", 0.0, 0.6667, 0.5567], ["C", 0.0, 0.1667, 0.5567], ["Si", 0.1667, 0.5, 0.5133], ["Si", 0.3333, 0.8333, 0.5133], ["Si", 0.1667, 1.0, 0.5133], ["Si", 0.3333, 0.3333, 0.5133], ["Si", 0.5, 0.6667, 0.5133], ["Si", 0.5, 0.1667, 0.5133], ["Si", 0.6667, 0.5, 0.5133], ["Si", 0.8333, 0.8333, 0.5133], ["Si", 0.6667, 1.0, 0.5133], ["Si", 0.8333, 0.3333, 0.5133], ["Si", 0.0, 0.6667, 0.5133], ["Si", 0.0, 0.1667, 0.5133], ["C", 0.1667, 0.6667, 0.4988], ["C", 0.3333, 0.0, 0.4988], ["C", 0.1667, 0.1667, 0.4988], ["C", 0.3333, 0.5, 0.4988], ["C", 0.5, 0.8333, 0.4988], ["C", 0.5, 0.3333, 0.4988], ["C", 0.6667, 0.6667, 0.4988], ["C", 0.8333, 0.0, 0.4988], ["C", 0.6667, 0.1667, 0.4988], ["C", 0.8333, 0.5, 0.4988], ["C", 0.0, 0.8333, 0.4988], ["C", 0.0, 0.3333, 0.4988], ["Si", 0.1667, 0.6667, 0.4555], ["Si", 0.3333, 0.0, 0.4555], ["Si", 0.1667, 0.1667, 0.4555], ["Si", 0.3333, 0.5, 0.4555], ["Si", 0.5, 0.8333, 0.4555], ["Si", 0.5, 0.3333, 0.4555], ["Si", 0.6667, 0.6667, 0.4555], ["Si", 0.8333, 0.0, 0.4555], ["Si", 0.6667, 0.1667, 0.4555], ["Si", 0.8333, 0.5, 0.4555], ["Si", 0.0, 0.8333, 0.4555], ["Si", 0.0, 0.3333, 0.4555], ["C", 1.0, 0.5, 0.4412], ["C", 0.1667, 0.8333, 0.4412], ["C", 0.0, 0.0, 0.4412], ["C", 0.1667, 0.3333, 0.4412], ["C", 0.3333, 0.6667, 0.4412], ["C", 0.3333, 0.1667, 0.4412], ["C", 0.5, 0.5, 0.4412], ["C", 0.6667, 0.8333, 0.4412], ["C", 0.5, 1.0, 0.4412], ["C", 0.6667, 0.3333, 0.4412], ["C", 0.8333, 0.6667, 0.4412], ["C", 0.8333, 0.1667, 0.4412], ["Si", 1.0, 0.5, 0.3977], ["Si", 0.1667, 0.8333, 0.3977], ["Si", 0.0, 0.0, 0.3977], ["Si", 0.1667, 0.3333, 0.3977], ["Si", 0.3333, 0.6667, 0.3977], ["Si", 0.3333, 0.1667, 0.3977], ["Si", 0.5, 0.5, 0.3977], ["Si", 0.6667, 0.8333, 0.3977], ["Si", 0.5, 1.0, 0.3977], ["Si", 0.6667, 0.3333, 0.3977], ["Si", 0.8333, 0.6667, 0.3977], ["Si", 0.8333, 0.1667, 0.3977], ["C", 0.1667, 0.6667, 0.3832], ["C", 0.3333, 0.0, 0.3832], ["C", 0.1667, 0.1667, 0.3832], ["C", 0.3333, 0.5, 0.3832], ["C", 0.5, 0.8333, 0.3832], ["C", 0.5, 0.3333, 0.3832], ["C", 0.6667, 0.6667, 0.3832], ["C", 0.8333, 0.0, 0.3832], ["C", 0.6667, 0.1667, 0.3832], ["C", 0.8333, 0.5, 0.3832], ["C", 0.0, 0.8333, 0.3832], ["C", 0.0, 0.3333, 0.3832], ["H", 0.1667, 0.6667, 0.3587], ["H", 0.3333, 0.0, 0.3587], ["H", 0.1667, 0.1667, 0.3587], ["H", 0.3333, 0.5, 0.3587], ["H", 0.5, 0.8333, 0.3587], ["H", 0.5, 0.3333, 0.3587], ["H", 0.6667, 0.6667, 0.3587], ["H", 0.8333, 0.0, 0.3587], ["H", 0.6667, 0.1667, 0.3587], ["H", 0.8333, 0.5, 0.3587], ["H", 0.0, 0.8333, 0.3587], ["H", 0.0, 0.3333, 0.3587], ["Si", 0.998, 0.5018, 0.0001], ["Si", 0.1651, 0.8331, 0.0002], ["Si", 0.0003, 0.0018, 0.0027], ["Si", 0.1619, 0.3324, 0.9993], ["Si", 0.3337, 0.6643, 0.9989], ["Si", 0.333, 0.1672, 0.0009], ["Si", 0.4988, 0.4978, 0.9989], ["Si", 0.6686, 0.8346, 0.0006], ["Si", 0.4982, 0.9986, 0.003], ["Si", 0.6617, 0.33, 0.999], ["Si", 0.8346, 0.6709, 0.9986], ["Si", 0.8314, 0.1693, 0.9991], ["C", 0.1674, 0.6669, 0.0139], ["C", 0.3308, 0.9991, 0.0149], ["C", 0.1664, 0.1691, 0.015], ["C", 0.3315, 0.4973, 0.0136], ["C", 0.4991, 0.8307, 0.0144], ["C", 0.4998, 0.3337, 0.0145], ["C", 0.6657, 0.6656, 0.0137], ["C", 0.833, 0.0031, 0.0148], ["C", 0.666, 0.1676, 0.015], ["C", 0.8298, 0.5003, 0.0131], ["C", 0.9999, 0.834, 0.0152], ["C", 0.9982, 0.3347, 0.0141], ["Si", 0.167, 0.6666, 0.0575], ["Si", 0.3325, 0.9998, 0.0581], ["Si", 0.1669, 0.1677, 0.0581], ["Si", 0.333, 0.4994, 0.0573], ["Si", 0.4997, 0.8322, 0.0578], ["Si", 0.5003, 0.3337, 0.0577], ["Si", 0.6665, 0.6662, 0.0573], ["Si", 0.833, 0.0008, 0.0579], ["Si", 0.6672, 0.1675, 0.058], ["Si", 0.8324, 0.5, 0.0571], ["Si", 0.9998, 0.833, 0.0581], ["Si", 0.9998, 0.3335, 0.0575], ["C", 0.1667, 0.5, 0.0721], ["C", 0.3333, 0.8333, 0.0721], ["C", 0.1667, 1.0, 0.0721], ["C", 0.3333, 0.3333, 0.0721], ["C", 0.5, 0.6667, 0.0721], ["C", 0.5, 0.1667, 0.0721], ["C", 0.6667, 0.5, 0.0721], ["C", 0.8333, 0.8333, 0.0721], ["C", 0.6667, 1.0, 0.0721], ["C", 0.8333, 0.3333, 0.0721], ["C", 0.0, 0.6667, 0.0721], ["C", 0.0, 0.1667, 0.0721], ["Si", 0.1667, 0.5, 0.1155], ["Si", 0.3333, 0.8333, 0.1155], ["Si", 0.1667, 1.0, 0.1155], ["Si", 0.3333, 0.3333, 0.1155], ["Si", 0.5, 0.6667, 0.1155], ["Si", 0.5, 0.1667, 0.1155], ["Si", 0.6667, 0.5, 0.1155], ["Si", 0.8333, 0.8333, 0.1155], ["Si", 0.6667, 1.0, 0.1155], ["Si", 0.8333, 0.3333, 0.1155], ["Si", 0.0, 0.6667, 0.1155], ["Si", 0.0, 0.1667, 0.1155], ["C", 0.1667, 0.6667, 0.13], ["C", 0.3333, 0.0, 0.13], ["C", 0.1667, 0.1667, 0.13], ["C", 0.3333, 0.5, 0.13], ["C", 0.5, 0.8333, 0.13], ["C", 0.5, 0.3333, 0.13], ["C", 0.6667, 0.6667, 0.13], ["C", 0.8333, 0.0, 0.13], ["C", 0.6667, 0.1667, 0.13], ["C", 0.8333, 0.5, 0.13], ["C", 0.0, 0.8333, 0.13], ["C", 0.0, 0.3333, 0.13], ["Si", 0.1667, 0.6667, 0.1733], ["Si", 0.3333, 0.0, 0.1733], ["Si", 0.1667, 0.1667, 0.1733], ["Si", 0.3333, 0.5, 0.1733], ["Si", 0.5, 0.8333, 0.1733], ["Si", 0.5, 0.3333, 0.1733], ["Si", 0.6667, 0.6667, 0.1733], ["Si", 0.8333, 0.0, 0.1733], ["Si", 0.6667, 0.1667, 0.1733], ["Si", 0.8333, 0.5, 0.1733], ["Si", 0.0, 0.8333, 0.1733], ["Si", 0.0, 0.3333, 0.1733], ["C", 1.0, 0.5, 0.1876], ["C", 0.1667, 0.8333, 0.1876], ["C", 0.0, 0.0, 0.1876], ["C", 0.1667, 0.3333, 0.1876], ["C", 0.3333, 0.6667, 0.1876], ["C", 0.3333, 0.1667, 0.1876], ["C", 0.5, 0.5, 0.1876], ["C", 0.6667, 0.8333, 0.1876], ["C", 0.5, 1.0, 0.1876], ["C", 0.6667, 0.3333, 0.1876], ["C", 0.8333, 0.6667, 0.1876], ["C", 0.8333, 0.1667, 0.1876], ["Si", 1.0, 0.5, 0.2311], ["Si", 0.1667, 0.8333, 0.2311], ["Si", 0.0, 0.0, 0.2311], ["Si", 0.1667, 0.3333, 0.2311], ["Si", 0.3333, 0.6667, 0.2311], ["Si", 0.3333, 0.1667, 0.2311], ["Si", 0.5, 0.5, 0.2311], ["Si", 0.6667, 0.8333, 0.2311], ["Si", 0.5, 1.0, 0.2311], ["Si", 0.6667, 0.3333, 0.2311], ["Si", 0.8333, 0.6667, 0.2311], ["Si", 0.8333, 0.1667, 0.2311], ["C", 0.1667, 0.6667, 0.2456], ["C", 0.3333, 0.0, 0.2456], ["C", 0.1667, 0.1667, 0.2456], ["C", 0.3333, 0.5, 0.2456], ["C", 0.5, 0.8333, 0.2456], ["C", 0.5, 0.3333, 0.2456], ["C", 0.6667, 0.6667, 0.2456], ["C", 0.8333, 0.0, 0.2456], ["C", 0.6667, 0.1667, 0.2456], ["C", 0.8333, 0.5, 0.2456], ["C", 0.0, 0.8333, 0.2456], ["C", 0.0, 0.3333, 0.2456], ["H", 0.1667, 0.6667, 0.2701], ["H", 0.3333, 0.0, 0.2701], ["H", 0.1667, 0.1667, 0.2701], ["H", 0.3333, 0.5, 0.2701], ["H", 0.5, 0.8333, 0.2701], ["H", 0.5, 0.3333, 0.2701], ["H", 0.6667, 0.6667, 0.2701], ["H", 0.8333, 0.0, 0.2701], ["H", 0.6667, 0.1667, 0.2701], ["H", 0.8333, 0.5, 0.2701], ["H", 0.0, 0.8333, 0.2701], ["H", 0.0, 0.3333, 0.2701], ["O", 0.0039, 0.4896, 0.6666], ["Nb", 0.0196, 0.9446, 0.8722], ["Hf", 0.7119, 0.3114, 0.8702], ["O", 0.6385, 0.3085, 0.961], ["Nb", 0.5144, 0.0023, 0.8228], ["O", 0.6727, 0.8301, 0.6662], ["O", 0.6634, 0.0575, 0.7269], ["O", 0.3436, 0.2324, 0.7675], ["N", 0.5126, 0.1932, 0.7197], ["Nb", 0.5129, 0.3637, 0.9285], ["N", 0.6981, 0.1102, 0.7987], ["O", 0.9864, 0.5346, 0.9025], ["N", 0.8333, 0.681, 0.6684], ["O", 0.8862, 0.7712, 0.847], ["Nb", 0.5676, 0.8411, 0.879], ["Nb", 0.0176, 0.6899, 0.9328], ["O", 0.8734, 0.3322, 0.8448], ["Nb", 0.6692, 0.1677, 0.6916], ["O", 0.169, 0.9239, 0.8514], ["N", 0.1861, 0.5258, 0.7212], ["N", 0.172, 0.3528, 0.6698], ["Hf", 0.6295, 0.4761, 0.8055], ["O", 0.0777, 0.625, 0.8371], ["Hf", 0.6031, 0.1418, 0.761], ["O", 0.086, 0.9708, 0.7948], ["O", 0.837, 0.187, 0.6674], ["O", 0.6903, 0.842, 0.9634], ["O", 0.2111, 0.785, 0.9049], ["O", 0.9882, 0.2171, 0.8017], ["Hf", 0.1775, 0.6195, 0.8764], ["O", 0.1502, 0.4424, 0.9082], ["Nb", 0.173, 0.1357, 0.9354], ["O", 0.016, 0.0082, 0.6683], ["O", 0.0206, 0.5033, 0.7761], ["O", 0.8441, 0.3499, 0.7218], ["O", 0.1562, 0.8231, 0.9627], ["Hf", 0.3591, 0.9865, 0.8846], ["N", 0.4166, 0.0262, 0.7862], ["O", 0.7044, 0.4539, 0.906], ["N", 0.6459, 0.3516, 0.7726], ["O", 0.7165, 0.4771, 0.8468], ["Nb", 0.5043, 0.3514, 0.7366], ["Hf", 0.3364, 0.9944, 0.6941], ["N", 0.5506, 0.9703, 0.9057], ["Nb", 0.973, 0.362, 0.9329], ["O", 0.5059, 0.5273, 0.667], ["Hf", 0.3497, 0.5243, 0.9291], ["Nb", 0.6343, 0.1234, 0.9361], ["O", 0.2952, 0.3109, 0.9157], ["O", 0.8352, 0.8207, 0.7199], ["O", 0.8428, 0.625, 0.7909], ["O", 0.5797, 0.6458, 0.8426], ["Nb", 0.834, 0.851, 0.9346], ["O", 0.6808, 0.5211, 0.7241], ["Nb", 0.2269, 0.6939, 0.7517], ["Hf", 0.0297, 0.7666, 0.8149], ["N", 0.9284, 0.7689, 0.9046], ["Nb", 0.694, 0.6995, 0.6933], ["N", 0.171, 0.8427, 0.6687], ["Hf", 0.7275, 0.6282, 0.8791], ["Hf", 0.0086, 0.8135, 0.6985], ["O", 0.0127, 0.6713, 0.7276], ["Nb", 0.5538, 0.7238, 0.7635], ["O", 0.3439, 0.666, 0.6654], ["O", 0.3835, 0.6499, 0.89], ["O", 0.7333, 0.8741, 0.7828], ["O", 0.0181, 0.2129, 0.7188], ["N", 0.176, 0.0079, 0.7237], ["O", 0.5024, 0.0005, 0.9657], ["O", 0.2175, 0.4767, 0.8441], ["N", 0.6687, 0.95, 0.844], ["N", 0.8579, 0.698, 0.9593], ["Nb", 0.2405, 0.0308, 0.7685], ["O", 0.9594, 0.0431, 0.8475], ["O", 0.1447, 0.3266, 0.9605], ["O", 0.3214, 0.1604, 0.6677], ["O", 0.6773, 0.3294, 0.6669], ["O", 0.9708, 0.0319, 0.9104], ["N", 0.5168, 0.0203, 0.668], ["O", 0.3386, 0.6508, 0.9616], ["O", 0.3471, 0.3597, 0.7153], ["Nb", 0.0191, 0.3745, 0.6998], ["N", 0.5135, 0.6742, 0.7207], ["N", 0.3221, 0.1678, 0.9618], ["O", 0.5024, 0.179, 0.9114], ["O", 0.4273, 0.3642, 0.8292], ["N", 0.5241, 0.1377, 0.8517], ["N", 0.3843, 0.7155, 0.7772], ["N", 0.8247, 0.1835, 0.9593], ["O", 0.0038, 0.0077, 0.9648], ["O", 0.3291, 0.85, 0.7263], ["O", 0.1612, 0.7937, 0.7783], ["Hf", 0.034, 0.4114, 0.8159], ["O", 0.2056, 0.0361, 0.9022], ["Nb", 0.406, 0.4863, 0.8549], ["Nb", 0.8205, 0.0334, 0.8115], ["Nb", 0.3481, 0.54, 0.6955], ["N", 0.4971, 0.4862, 0.959], ["N", 0.9925, 0.5088, 0.9602], ["O", 0.3784, 0.8393, 0.8544], ["O", 0.5343, 0.5468, 0.7758], ["Hf", 0.157, 0.1729, 0.6971], ["Hf", 0.8556, 0.5105, 0.7515], ["N", 0.4997, 0.4873, 0.8932], ["O", 0.7999, 0.2591, 0.9069], ["N", 0.6892, 0.7854, 0.9017]]}, "structure_after_r2scan": {"lattice_angstrom": [[9.228, 5.328, 0.0], [-9.228, 5.328, 0.0], [0.0, 0.0, 43.581]], "sites_fractional": [["Si", 0.0011, 0.4985, 0.629], ["Si", 0.1668, 0.8325, 0.6293], ["Si", 0.0028, 0.9998, 0.6298], ["Si", 0.1687, 0.337, 0.6295], ["Si", 0.335, 0.6671, 0.6278], ["Si", 0.3327, 0.1653, 0.6295], ["Si", 0.5017, 0.5029, 0.6288], ["Si", 0.6682, 0.8332, 0.6284], ["Si", 0.5026, 0.0016, 0.6277], ["Si", 0.669, 0.333, 0.6295], ["Si", 0.8342, 0.6667, 0.6286], ["Si", 0.8361, 0.1695, 0.6282], ["C", 0.1674, 0.6662, 0.6147], ["C", 0.3343, 0.0004, 0.6144], ["C", 0.1677, 0.1682, 0.6152], ["C", 0.3349, 0.5005, 0.614], ["C", 0.5018, 0.8341, 0.6144], ["C", 0.5008, 0.3338, 0.616], ["C", 0.6677, 0.6669, 0.6138], ["C", 0.8359, 0.0013, 0.6155], ["C", 0.6693, 0.1678, 0.6137], ["C", 0.8347, 0.5, 0.615], ["C", 0.001, 0.834, 0.6145], ["C", 0.0019, 0.3336, 0.6141], ["Si", 0.1665, 0.6665, 0.5713], ["Si", 0.3333, 0.0001, 0.5712], ["Si", 0.1667, 0.1669, 0.5715], ["Si", 0.3334, 0.4996, 0.571], ["Si", 0.5003, 0.8334, 0.571], ["Si", 0.5, 0.3333, 0.5717], ["Si", 0.6667, 0.6665, 0.5709], ["Si", 0.834, 0.0003, 0.5714], ["Si", 0.6672, 0.1671, 0.5708], ["Si", 0.8335, 0.4999, 0.5714], ["Si", 0.0001, 0.8335, 0.5713], ["Si", 0.0004, 0.3333, 0.571], ["C", 0.1667, 0.5, 0.5567], ["C", 0.3333, 0.8333, 0.5567], ["C", 0.1667, 1.0, 0.5567], ["C", 0.3333, 0.3333, 0.5567], ["C", 0.5, 0.6667, 0.5567], ["C", 0.5, 0.1667, 0.5567], ["C", 0.6667, 0.5, 0.5567], ["C", 0.8333, 0.8333, 0.5567], ["C", 0.6667, 1.0, 0.5567], ["C", 0.8333, 0.3333, 0.5567], ["C", 0.0, 0.6667, 0.5567], ["C", 0.0, 0.1667, 0.5567], ["Si", 0.1667, 0.5, 0.5133], ["Si", 0.3333, 0.8333, 0.5133], ["Si", 0.1667, 1.0, 0.5133], ["Si", 0.3333, 0.3333, 0.5133], ["Si", 0.5, 0.6667, 0.5133], ["Si", 0.5, 0.1667, 0.5133], ["Si", 0.6667, 0.5, 0.5133], ["Si", 0.8333, 0.8333, 0.5133], ["Si", 0.6667, 1.0, 0.5133], ["Si", 0.8333, 0.3333, 0.5133], ["Si", 0.0, 0.6667, 0.5133], ["Si", 0.0, 0.1667, 0.5133], ["C", 0.1667, 0.6667, 0.4988], ["C", 0.3333, 0.0, 0.4988], ["C", 0.1667, 0.1667, 0.4988], ["C", 0.3333, 0.5, 0.4988], ["C", 0.5, 0.8333, 0.4988], ["C", 0.5, 0.3333, 0.4988], ["C", 0.6667, 0.6667, 0.4988], ["C", 0.8333, 0.0, 0.4988], ["C", 0.6667, 0.1667, 0.4988], ["C", 0.8333, 0.5, 0.4988], ["C", 0.0, 0.8333, 0.4988], ["C", 0.0, 0.3333, 0.4988], ["Si", 0.1667, 0.6667, 0.4555], ["Si", 0.3333, 0.0, 0.4555], ["Si", 0.1667, 0.1667, 0.4555], ["Si", 0.3333, 0.5, 0.4555], ["Si", 0.5, 0.8333, 0.4555], ["Si", 0.5, 0.3333, 0.4555], ["Si", 0.6667, 0.6667, 0.4555], ["Si", 0.8333, 0.0, 0.4555], ["Si", 0.6667, 0.1667, 0.4555], ["Si", 0.8333, 0.5, 0.4555], ["Si", 0.0, 0.8333, 0.4555], ["Si", 0.0, 0.3333, 0.4555], ["C", 1.0, 0.5, 0.4412], ["C", 0.1667, 0.8333, 0.4412], ["C", 0.0, 0.0, 0.4412], ["C", 0.1667, 0.3333, 0.4412], ["C", 0.3333, 0.6667, 0.4412], ["C", 0.3333, 0.1667, 0.4412], ["C", 0.5, 0.5, 0.4412], ["C", 0.6667, 0.8333, 0.4412], ["C", 0.5, 1.0, 0.4412], ["C", 0.6667, 0.3333, 0.4412], ["C", 0.8333, 0.6667, 0.4412], ["C", 0.8333, 0.1667, 0.4412], ["Si", 1.0, 0.5, 0.3977], ["Si", 0.1667, 0.8333, 0.3977], ["Si", 0.0, 0.0, 0.3977], ["Si", 0.1667, 0.3333, 0.3977], ["Si", 0.3333, 0.6667, 0.3977], ["Si", 0.3333, 0.1667, 0.3977], ["Si", 0.5, 0.5, 0.3977], ["Si", 0.6667, 0.8333, 0.3977], ["Si", 0.5, 1.0, 0.3977], ["Si", 0.6667, 0.3333, 0.3977], ["Si", 0.8333, 0.6667, 0.3977], ["Si", 0.8333, 0.1667, 0.3977], ["C", 0.1667, 0.6667, 0.3832], ["C", 0.3333, 0.0, 0.3832], ["C", 0.1667, 0.1667, 0.3832], ["C", 0.3333, 0.5, 0.3832], ["C", 0.5, 0.8333, 0.3832], ["C", 0.5, 0.3333, 0.3832], ["C", 0.6667, 0.6667, 0.3832], ["C", 0.8333, 0.0, 0.3832], ["C", 0.6667, 0.1667, 0.3832], ["C", 0.8333, 0.5, 0.3832], ["C", 0.0, 0.8333, 0.3832], ["C", 0.0, 0.3333, 0.3832], ["H", 0.1667, 0.6667, 0.3587], ["H", 0.3333, 0.0, 0.3587], ["H", 0.1667, 0.1667, 0.3587], ["H", 0.3333, 0.5, 0.3587], ["H", 0.5, 0.8333, 0.3587], ["H", 0.5, 0.3333, 0.3587], ["H", 0.6667, 0.6667, 0.3587], ["H", 0.8333, 0.0, 0.3587], ["H", 0.6667, 0.1667, 0.3587], ["H", 0.8333, 0.5, 0.3587], ["H", 0.0, 0.8333, 0.3587], ["H", 0.0, 0.3333, 0.3587], ["Si", 0.9968, 0.5009, 0.0002], ["Si", 0.164, 0.8313, 0.0001], ["Si", 0.9992, 0.0001, 0.0026], ["Si", 0.1613, 0.332, 0.9994], ["Si", 0.3326, 0.663, 0.9989], ["Si", 0.3323, 0.1653, 0.0005], ["Si", 0.4976, 0.4964, 0.9988], ["Si", 0.6679, 0.8335, 0.0006], ["Si", 0.4974, 0.9971, 0.0026], ["Si", 0.6602, 0.328, 0.9989], ["Si", 0.8336, 0.6696, 0.9986], ["Si", 0.8304, 0.1675, 0.9992], ["C", 0.1667, 0.6658, 0.0138], ["C", 0.3301, 0.9976, 0.0146], ["C", 0.1657, 0.168, 0.0147], ["C", 0.3309, 0.4966, 0.0137], ["C", 0.4985, 0.8298, 0.0142], ["C", 0.4984, 0.332, 0.0144], ["C", 0.6647, 0.6646, 0.0136], ["C", 0.8324, 0.0018, 0.0148], ["C", 0.6648, 0.1659, 0.0149], ["C", 0.8285, 0.4987, 0.013], ["C", 0.9993, 0.8329, 0.0151], ["C", 0.9973, 0.3337, 0.0141], ["Si", 0.1668, 0.6664, 0.0575], ["Si", 0.3323, 0.9995, 0.058], ["Si", 0.1668, 0.1675, 0.058], ["Si", 0.3328, 0.4991, 0.0573], ["Si", 0.4996, 0.832, 0.0577], ["Si", 0.4999, 0.3333, 0.0576], ["Si", 0.6663, 0.6658, 0.0573], ["Si", 0.8329, 0.0007, 0.0579], ["Si", 0.6669, 0.1671, 0.0579], ["Si", 0.8319, 0.4996, 0.0571], ["Si", 0.9997, 0.8328, 0.058], ["Si", 0.9995, 0.3333, 0.0576], ["C", 0.1667, 0.5, 0.0721], ["C", 0.3333, 0.8333, 0.0721], ["C", 0.1667, 1.0, 0.0721], ["C", 0.3333, 0.3333, 0.0721], ["C", 0.5, 0.6667, 0.0721], ["C", 0.5, 0.1667, 0.0721], ["C", 0.6667, 0.5, 0.0721], ["C", 0.8333, 0.8333, 0.0721], ["C", 0.6667, 1.0, 0.0721], ["C", 0.8333, 0.3333, 0.0721], ["C", 0.0, 0.6667, 0.0721], ["C", 0.0, 0.1667, 0.0721], ["Si", 0.1667, 0.5, 0.1155], ["Si", 0.3333, 0.8333, 0.1155], ["Si", 0.1667, 1.0, 0.1155], ["Si", 0.3333, 0.3333, 0.1155], ["Si", 0.5, 0.6667, 0.1155], ["Si", 0.5, 0.1667, 0.1155], ["Si", 0.6667, 0.5, 0.1155], ["Si", 0.8333, 0.8333, 0.1155], ["Si", 0.6667, 1.0, 0.1155], ["Si", 0.8333, 0.3333, 0.1155], ["Si", 0.0, 0.6667, 0.1155], ["Si", 0.0, 0.1667, 0.1155], ["C", 0.1667, 0.6667, 0.13], ["C", 0.3333, 0.0, 0.13], ["C", 0.1667, 0.1667, 0.13], ["C", 0.3333, 0.5, 0.13], ["C", 0.5, 0.8333, 0.13], ["C", 0.5, 0.3333, 0.13], ["C", 0.6667, 0.6667, 0.13], ["C", 0.8333, 0.0, 0.13], ["C", 0.6667, 0.1667, 0.13], ["C", 0.8333, 0.5, 0.13], ["C", 0.0, 0.8333, 0.13], ["C", 0.0, 0.3333, 0.13], ["Si", 0.1667, 0.6667, 0.1733], ["Si", 0.3333, 0.0, 0.1733], ["Si", 0.1667, 0.1667, 0.1733], ["Si", 0.3333, 0.5, 0.1733], ["Si", 0.5, 0.8333, 0.1733], ["Si", 0.5, 0.3333, 0.1733], ["Si", 0.6667, 0.6667, 0.1733], ["Si", 0.8333, 0.0, 0.1733], ["Si", 0.6667, 0.1667, 0.1733], ["Si", 0.8333, 0.5, 0.1733], ["Si", 0.0, 0.8333, 0.1733], ["Si", 0.0, 0.3333, 0.1733], ["C", 1.0, 0.5, 0.1876], ["C", 0.1667, 0.8333, 0.1876], ["C", 0.0, 0.0, 0.1876], ["C", 0.1667, 0.3333, 0.1876], ["C", 0.3333, 0.6667, 0.1876], ["C", 0.3333, 0.1667, 0.1876], ["C", 0.5, 0.5, 0.1876], ["C", 0.6667, 0.8333, 0.1876], ["C", 0.5, 1.0, 0.1876], ["C", 0.6667, 0.3333, 0.1876], ["C", 0.8333, 0.6667, 0.1876], ["C", 0.8333, 0.1667, 0.1876], ["Si", 1.0, 0.5, 0.2311], ["Si", 0.1667, 0.8333, 0.2311], ["Si", 0.0, 0.0, 0.2311], ["Si", 0.1667, 0.3333, 0.2311], ["Si", 0.3333, 0.6667, 0.2311], ["Si", 0.3333, 0.1667, 0.2311], ["Si", 0.5, 0.5, 0.2311], ["Si", 0.6667, 0.8333, 0.2311], ["Si", 0.5, 1.0, 0.2311], ["Si", 0.6667, 0.3333, 0.2311], ["Si", 0.8333, 0.6667, 0.2311], ["Si", 0.8333, 0.1667, 0.2311], ["C", 0.1667, 0.6667, 0.2456], ["C", 0.3333, 0.0, 0.2456], ["C", 0.1667, 0.1667, 0.2456], ["C", 0.3333, 0.5, 0.2456], ["C", 0.5, 0.8333, 0.2456], ["C", 0.5, 0.3333, 0.2456], ["C", 0.6667, 0.6667, 0.2456], ["C", 0.8333, 0.0, 0.2456], ["C", 0.6667, 0.1667, 0.2456], ["C", 0.8333, 0.5, 0.2456], ["C", 0.0, 0.8333, 0.2456], ["C", 0.0, 0.3333, 0.2456], ["H", 0.1667, 0.6667, 0.2701], ["H", 0.3333, 0.0, 0.2701], ["H", 0.1667, 0.1667, 0.2701], ["H", 0.3333, 0.5, 0.2701], ["H", 0.5, 0.8333, 0.2701], ["H", 0.5, 0.3333, 0.2701], ["H", 0.6667, 0.6667, 0.2701], ["H", 0.8333, 0.0, 0.2701], ["H", 0.6667, 0.1667, 0.2701], ["H", 0.8333, 0.5, 0.2701], ["H", 0.0, 0.8333, 0.2701], ["H", 0.0, 0.3333, 0.2701], ["O", 0.002, 0.4828, 0.6663], ["Nb", 0.0169, 0.9378, 0.8717], ["Hf", 0.7026, 0.3051, 0.8706], ["O", 0.6363, 0.3044, 0.961], ["Nb", 0.5089, 0.9937, 0.8227], ["O", 0.6706, 0.8259, 0.666], ["O", 0.6567, 0.0464, 0.7257], ["O", 0.3391, 0.2202, 0.7671], ["N", 0.5087, 0.1844, 0.7184], ["Nb", 0.5088, 0.3606, 0.9284], ["N", 0.6911, 0.0982, 0.7975], ["O", 0.9812, 0.5312, 0.9023], ["N", 0.8296, 0.6749, 0.668], ["O", 0.8792, 0.7637, 0.8464], ["Nb", 0.5623, 0.8331, 0.879], ["Nb", 0.014, 0.6864, 0.9329], ["O", 0.8619, 0.3265, 0.8442], ["Nb", 0.6662, 0.158, 0.6906], ["O", 0.1653, 0.917, 0.8505], ["N", 0.1822, 0.5164, 0.7205], ["N", 0.1713, 0.3463, 0.6696], ["Hf", 0.6232, 0.4608, 0.8047], ["O", 0.0709, 0.6179, 0.8369], ["Hf", 0.5958, 0.1281, 0.7602], ["O", 0.0773, 0.9596, 0.7937], ["O", 0.8366, 0.1814, 0.6668], ["O", 0.6905, 0.8428, 0.9633], ["O", 0.207, 0.7811, 0.9043], ["O", 0.9798, 0.2085, 0.8021], ["Hf", 0.1714, 0.6139, 0.8762], ["O", 0.1429, 0.4361, 0.908], ["Nb", 0.1706, 0.1303, 0.9352], ["O", 0.0147, 0.0029, 0.6679], ["O", 0.0169, 0.4914, 0.7757], ["O", 0.8409, 0.3397, 0.7213], ["O", 0.1531, 0.8206, 0.9623], ["Hf", 0.3561, 0.9825, 0.8842], ["N", 0.4112, 0.0131, 0.7858], ["O", 0.702, 0.4538, 0.9068], ["N", 0.6407, 0.338, 0.7718], ["O", 0.7051, 0.4685, 0.8471], ["Nb", 0.502, 0.342, 0.7359], ["Hf", 0.3334, 0.981, 0.6935], ["N", 0.5485, 0.9677, 0.9053], ["Nb", 0.9685, 0.3603, 0.9332], ["O", 0.5031, 0.5206, 0.6668], ["Hf", 0.3419, 0.5174, 0.9297], ["Nb", 0.6325, 0.1197, 0.9358], ["O", 0.2877, 0.3055, 0.9157], ["O", 0.8325, 0.811, 0.7197], ["O", 0.8357, 0.6095, 0.7907], ["O", 0.5699, 0.646, 0.8437], ["Nb", 0.8313, 0.8463, 0.9346], ["O", 0.678, 0.5097, 0.7234], ["Nb", 0.2218, 0.6799, 0.752], ["Hf", 0.0218, 0.7569, 0.8143], ["N", 0.9252, 0.7638, 0.9037], ["Nb", 0.6912, 0.6953, 0.6927], ["N", 0.1668, 0.8344, 0.6683], ["Hf", 0.7216, 0.6229, 0.8788], ["Hf", 0.0047, 0.802, 0.6985], ["O", 0.0064, 0.6584, 0.7269], ["Nb", 0.5498, 0.7132, 0.7636], ["O", 0.3418, 0.6599, 0.6655], ["O", 0.3766, 0.642, 0.8902], ["O", 0.7287, 0.863, 0.7826], ["O", 0.015, 0.2031, 0.7178], ["N", 0.1735, 0.9977, 0.7232], ["O", 0.5007, 0.9974, 0.9653], ["O", 0.2092, 0.4701, 0.8442], ["N", 0.6649, 0.9439, 0.844], ["N", 0.8541, 0.694, 0.959], ["Nb", 0.2339, 0.0191, 0.768], ["O", 0.9584, 0.0369, 0.8473], ["O", 0.1459, 0.328, 0.9606], ["O", 0.3188, 0.151, 0.6674], ["O", 0.6734, 0.3209, 0.6667], ["O", 0.9687, 0.0249, 0.9102], ["N", 0.5141, 0.0114, 0.6674], ["O", 0.3361, 0.6482, 0.9615], ["O", 0.3441, 0.3526, 0.7154], ["Nb", 0.0156, 0.3645, 0.699], ["N", 0.5128, 0.6658, 0.7207], ["N", 0.3221, 0.1655, 0.9611], ["O", 0.5042, 0.1781, 0.9104], ["O", 0.4214, 0.3613, 0.829], ["N", 0.5183, 0.1313, 0.8507], ["N", 0.3786, 0.7024, 0.7776], ["N", 0.8247, 0.1823, 0.9592], ["O", 0.0021, 0.0047, 0.9647], ["O", 0.3221, 0.8362, 0.7262], ["O", 0.1528, 0.7816, 0.7778], ["Hf", 0.0267, 0.4031, 0.8163], ["O", 0.2058, 0.0356, 0.9011], ["Nb", 0.3992, 0.4815, 0.8549], ["Nb", 0.8138, 0.0236, 0.8112], ["Nb", 0.345, 0.5334, 0.6954], ["N", 0.494, 0.483, 0.9588], ["N", 0.9906, 0.5083, 0.9602], ["O", 0.3746, 0.8325, 0.8542], ["O", 0.5315, 0.5366, 0.7758], ["Hf", 0.1563, 0.1651, 0.6967], ["Hf", 0.8514, 0.498, 0.7508], ["N", 0.4907, 0.4749, 0.8929], ["O", 0.7974, 0.2568, 0.9067], ["N", 0.6837, 0.7788, 0.9021]]}, "definitions": "The barrier for holes is the channel's valence edge less the insulator's, and that for electrons is the insulator's conduction edge less the channel's. By our own rule, the glass's valence edge passes over one filled level for every 20 anions, which in oxides usually puts it 0.2 to 0.7 eV under the highest, and with nitrogen can put it further. Its conduction edge passes over up to as many empty levels that are spread over fewer than ten atoms.", "run_times": ["r²SCAN and HSE06 on the channel's crystal (8 atoms): 8 s on 16 vCPUs (Intel Xeon).", "melt, quench and vibrations of the glass with PET-MAD, 6 runs (105 atoms): 1,470 to 2,579 s each on 4 vCPUs (AMD EPYC).", "r²SCAN relaxation of the glass in the DFT code, 6 runs (105 atoms): 339 to 1,140 s each on 16 vCPUs (AMD EPYC, Intel Xeon).", "levels of the glass in the DFT code, once with HSE06 and twice with dielectric-dependent PBE0, 6 runs (105 atoms): 449 to 666 s each on 16 vCPUs (AMD EPYC, Intel Xeon).", "melt and quench of the insulator on the channel with PET-MAD, 10 runs (274 atoms): 1,014 to 1,806 s each on 16 vCPUs (AMD EPYC, Intel Xeon).", "r²SCAN relaxation of the stack in the DFT code, 10 runs (370 atoms): 288 to 657 s each on 16 vCPUs (AMD EPYC, Intel Xeon)."]}